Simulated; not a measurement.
{"formula": "MnMoTeO6", "space_group": "P2_12_12", "property": "Bader charges", "method": {"name": "r²SCAN+U+rVV10 (U = 1.7 eV on Mn and 2.7 eV on Mo), with Bader's analysis of the density", "program": "our DFT code", "known_error": "In our tests on over 100 crystals, our DFT code's and VASP's mean charges of an element differed by 0.01 e in the median, and by about 0.3 e at most, in perchlorates, where our DFT code's match a calculation with all the electrons."}, "notes": ["Sites are numbered by element in the order of the structure's list, and are given only where an element's atoms differ by 0.05 e or more.", "A Bader charge is not an oxidation state: in a salt it's usually smaller, and in an alloy it also counts how the atoms share the space.", "Our own script averages the atoms' charges, and gives any maximum of the density on a bond between two like atoms of a non-metal or metalloid to those atoms.", "The values leave out spin–orbit coupling.", "The remaining notes are on the crystal's structure and ground state.", "In our tests on oxides, the gap in r²SCAN with a U missed measured ones by 0.5 eV on average, and was about as often too wide as too narrow.", "r²SCAN+U+rVV10 can choose the wrong magnetic order, or give one to a crystal that really has none."], "structure": {"cell": {"a": 5.111, "b": 5.279, "c": 8.885}, "sites": [["Mn", "2a", 0, 0, 0.0222], ["Mo", "2b", 0, 0.5, 0.6864], ["Te", "2b", 0, 0.5, 0.2537], ["O", "4c", 0.1614, 0.2943, 0.5699], ["O", "4c", 0.2136, 0.6767, 0.1144], ["O", "4c", 0.2503, 0.1869, 0.2091]], "relaxed_in": "r²SCAN+U+rVV10 (U = 1.7 eV on Mn and 2.7 eV on Mo)", "starting_structure": "a calculated one from the Materials Project"}, "values": {"mean_charges_e": {"Mn": 1.59, "Mo": 2.75, "Te": 2.47, "O": -1.14}, "charges_of_unlike_sites_e": {"O1": -0.91, "O2": -1.3, "O3": -1.19}, "mean_basin_volumes_Å3": {"Mn": 10.0, "Mo": 10.1, "Te": 15.4, "O": 14.0}}, "ground_state": {"method": "r²SCAN+U+rVV10", "program": "our DFT code", "energy_above_hull_meV_per_atom": 22, "magnetic_order": "antiferromagnetic"}, "run_times": {"this_property": ["Our DFT code, r²SCAN+U+rVV10 single point with Bader charges (18 atoms, 150 k-points, spin-polarised): 96 s on 16 vCPUs (Intel Xeon)."]}}